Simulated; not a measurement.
{"formula": "C19H18O3", "space_group": "Cc", "property": "electric field gradients and quadrupole couplings", "method": {"name": "r²SCAN+rVV10", "program": "dft", "known_error": "In our tests on 74 crystals, 83 quadrupole couplings of various elements lay typically 10% from the measured ones, and within 25% four times in five, though small ones can be far off."}, "notes": ["The gradients are for atoms at rest. Vzz is the tensor's principal value of largest size. A coupling is the size of eQVzz/h, for the isotope's tabulated quadrupole moment Q (Stone, IAEA, INDC(NDS)-0833, 2021). A site's number counts its element's sites in the structure's order.", "Our tests had no ²H. Where water or a CH₃, NH₃ or NH₄ group turns, a measured coupling is an average, and can be far smaller.", "The remaining notes are on the crystal's structure and ground state.", "In a crystal of molecules, the gap in r²SCAN+rVV10 was typically 35 to 45% narrower than by G₀W₀ in our tests."], "caution": "Some of these results are doubtful; see the notes after them.", "structure": {"cell": {"a": 8.652, "b": 21.72, "c": 7.976, "beta": 107.29}, "sites": [["C", "4a", 0, 0.0119, 0], ["C", "4a", 0.0248, 0.0864, 0.6344], ["C", "4a", 0.0359, 0.3224, 0.6378], ["C", "4a", 0.0381, 0.4332, 0.6664], ["C", "4a", 0.049, 0.1838, 0.7839], ["C", "4a", 0.0526, 0.4581, 0.1929], ["C", "4a", 0.1027, 0.3782, 0.6197], ["C", "4a", 0.1141, 0.1273, 0.7617], ["C", "4a", 0.1092, 0.1837, 0.2906], ["C", "4a", 0.1749, 0.2389, 0.2488], ["C", "4a", 0.1875, 0.1289, 0.2897], ["C", "4a", 0.3067, 0.3404, 0.055], ["C", "4a", 0.3218, 0.2396, 0.2107], ["C", "4a", 0.3308, 0.1262, 0.24], ["C", "4a", 0.3705, 0.3972, 0.0303], ["C", "4a", 0.3936, 0.2989, 0.1812], ["C", "4a", 0.3984, 0.1823, 0.1995], ["C", "4a", 0.404, 0.069, 0.2253], ["C", "4a", 0.4285, 0.2072, 0.7073], ["H", "4a", -0.0014, 0.1846, 0.3279], ["H", "4a", 0.0756, 0.0523, 0.0076], ["H", "4a", 0.0531, 0.459, 0.3301], ["H", "4a", 0.0879, 0.2809, 0.6015], ["H", "4a", 0.1184, 0.2146, 0.8858], ["H", "4a", 0.131, 0.4215, 0.173], ["H", "4a", 0.1384, 0.0866, 0.3253], ["H", "4a", 0.2064, 0.3809, 0.5699], ["H", "4a", 0.1857, 0.3286, 0.9746], ["H", "4a", 0.2331, 0.1136, 0.8443], ["H", "4a", 0.2989, 0.4282, 0.9315], ["H", "4a", 0.3491, 0.0276, 0.2573], ["H", "4a", 0.391, 0.4762, 0.536], ["H", "4a", 0.387, 0.2234, 0.8164], ["H", "4a", 0.3885, 0.1599, 0.6769], ["H", "4a", 0.3773, 0.236, 0.5916], ["H", "4a", 0.4289, 0.0491, 0.6079], ["H", "4a", 0.4644, 0.494, 0.8659], ["O", "4a", 0.0961, 0.0316, 0.6208], ["O", "4a", 0.1006, 0.294, 0.2517], ["O", "4a", 0.1174, 0.4858, 0.6485]], "relaxed_in": "r²SCAN+rVV10", "starting_structure": "a measured one from the Crystallography Open Database"}, "values": {"sites": {"C1": {"Vzz_1e21_V_per_m2": 4.53, "asymmetry": 0.13}, "C2": {"Vzz_1e21_V_per_m2": -3.57, "asymmetry": 0.16}, "C3": {"Vzz_1e21_V_per_m2": 2.76, "asymmetry": 0.22}, "C4": {"Vzz_1e21_V_per_m2": -3.44, "asymmetry": 0.2}, "C5": {"Vzz_1e21_V_per_m2": 2.9, "asymmetry": 0.08}, "C6": {"Vzz_1e21_V_per_m2": 4.65, "asymmetry": 0.12}, "C7": {"Vzz_1e21_V_per_m2": 2.27, "asymmetry": 0.43}, "C8": {"Vzz_1e21_V_per_m2": 2.03, "asymmetry": 0.32}, "C9": {"Vzz_1e21_V_per_m2": 2.41, "asymmetry": 0.32}, "C10": {"Vzz_1e21_V_per_m2": -3.2, "asymmetry": 0.35}, "C11": {"Vzz_1e21_V_per_m2": 2.64, "asymmetry": 0.27}, "C12": {"Vzz_1e21_V_per_m2": 3.01, "asymmetry": 0.03}, "C13": {"Vzz_1e21_V_per_m2": 1.58, "asymmetry": 0.4}, "C14": {"Vzz_1e21_V_per_m2": 2.61, "asymmetry": 0.13}, "C15": {"Vzz_1e21_V_per_m2": 2.01, "asymmetry": 0.23}, "C16": {"Vzz_1e21_V_per_m2": 1.94, "asymmetry": 0.6}, "C17": {"Vzz_1e21_V_per_m2": 2.31, "asymmetry": 0.12}, "C18": {"Vzz_1e21_V_per_m2": 1.71, "asymmetry": 0.11}, "C19": {"Vzz_1e21_V_per_m2": 4.46, "asymmetry": 0.06}, "H1": {"Vzz_1e21_V_per_m2": 2.86, "asymmetry": 0.08, "isotope": "2H", "quadrupole_coupling_size_MHz": 0.198, "highest_NQR_line_MHz": 0.152}, "H2": {"Vzz_1e21_V_per_m2": 2.77, "asymmetry": 0.09, "isotope": "2H", "quadrupole_coupling_size_MHz": 0.192, "highest_NQR_line_MHz": 0.148}, "H3": {"Vzz_1e21_V_per_m2": 2.67, "asymmetry": 0.08, "isotope": "2H", "quadrupole_coupling_size_MHz": 0.185, "highest_NQR_line_MHz": 0.142}, "H4": {"Vzz_1e21_V_per_m2": 2.87, "asymmetry": 0.06, "isotope": "2H", "quadrupole_coupling_size_MHz": 0.198, "highest_NQR_line_MHz": 0.152}, "H5": {"Vzz_1e21_V_per_m2": 2.85, "asymmetry": 0.06, "isotope": "2H", "quadrupole_coupling_size_MHz": 0.197, "highest_NQR_line_MHz": 0.151}, "H6": {"Vzz_1e21_V_per_m2": 2.74, "asymmetry": 0.09, "isotope": "2H", "quadrupole_coupling_size_MHz": 0.19, "highest_NQR_line_MHz": 0.146}, "H7": {"Vzz_1e21_V_per_m2": 2.88, "asymmetry": 0.07, "isotope": "2H", "quadrupole_coupling_size_MHz": 0.199, "highest_NQR_line_MHz": 0.153}, "H8": {"Vzz_1e21_V_per_m2": 2.88, "asymmetry": 0.07, "isotope": "2H", "quadrupole_coupling_size_MHz": 0.199, "highest_NQR_line_MHz": 0.153}, "H9": {"Vzz_1e21_V_per_m2": 2.87, "asymmetry": 0.07, "isotope": "2H", "quadrupole_coupling_size_MHz": 0.198, "highest_NQR_line_MHz": 0.152}, "H10": {"Vzz_1e21_V_per_m2": 2.86, "asymmetry": 0.06, "isotope": "2H", "quadrupole_coupling_size_MHz": 0.198, "highest_NQR_line_MHz": 0.151}, "H11": {"Vzz_1e21_V_per_m2": 2.92, "asymmetry": 0.09, "isotope": "2H", "quadrupole_coupling_size_MHz": 0.201, "highest_NQR_line_MHz": 0.156}, "H12": {"Vzz_1e21_V_per_m2": 2.86, "asymmetry": 0.1, "isotope": "2H", "quadrupole_coupling_size_MHz": 0.198, "highest_NQR_line_MHz": 0.153}, "H13": {"Vzz_1e21_V_per_m2": 2.64, "asymmetry": 0.09, "isotope": "2H", "quadrupole_coupling_size_MHz": 0.183, "highest_NQR_line_MHz": 0.141}, "H14": {"Vzz_1e21_V_per_m2": 2.69, "asymmetry": 0.08, "isotope": "2H", "quadrupole_coupling_size_MHz": 0.186, "highest_NQR_line_MHz": 0.143}, "H15": {"Vzz_1e21_V_per_m2": 2.81, "asymmetry": 0.09, "isotope": "2H", "quadrupole_coupling_size_MHz": 0.194, "highest_NQR_line_MHz": 0.15}, "H16": {"Vzz_1e21_V_per_m2": 2.67, "asymmetry": 0.09, "isotope": "2H", "quadrupole_coupling_size_MHz": 0.185, "highest_NQR_line_MHz": 0.143}, "H17": {"Vzz_1e21_V_per_m2": 2.67, "asymmetry": 0.1, "isotope": "2H", "quadrupole_coupling_size_MHz": 0.184, "highest_NQR_line_MHz": 0.143}, "H18": {"Vzz_1e21_V_per_m2": 2.7, "asymmetry": 0.09, "isotope": "2H", "quadrupole_coupling_size_MHz": 0.187, "highest_NQR_line_MHz": 0.144}, "O1": {"Vzz_1e21_V_per_m2": 17.1, "asymmetry": 0.73, "Vzz_axis": "at 32° to its shortest bond (to C)", "isotope": "17O", "quadrupole_coupling_size_MHz": 10.6, "highest_NQR_line_MHz": 2.93}, "O2": {"Vzz_1e21_V_per_m2": 17.9, "asymmetry": 0.82, "Vzz_axis": "at 33° to its shortest bond (to C)", "isotope": "17O", "quadrupole_coupling_size_MHz": 11.1, "highest_NQR_line_MHz": 3.02}, "O3": {"Vzz_1e21_V_per_m2": 17.0, "asymmetry": 0.74, "Vzz_axis": "at 31° to its shortest bond (to C)", "isotope": "17O", "quadrupole_coupling_size_MHz": 10.5, "highest_NQR_line_MHz": 2.91}}}, "ground_state": {"method": "r²SCAN+rVV10", "program": "dft", "energy_above_hull_meV_per_atom": 199, "magnetic_order": "none"}, "notes_on_the_results": {"notes": ["By Löwdin's projections, O1's p orbital along the axis of Vzz holds 1.25 electrons, and the two across it 1.73 each on average; O2's p orbital along the axis of Vzz holds 1.25 electrons, and the two across it 1.74 each on average; O3's p orbital along the axis of Vzz holds 1.25 electrons, and the two across it 1.73 each on average. These counts move charge from anions to cations, so they compare only between sites with like neighbours, and to about 0.03 electron. In our tests such counts followed large changes of a gradient, but not always those of about 10%.", "Where the asymmetry is near 1, Vzz's sign and axis say little."]}, "run_times": {"this_property": ["r²SCAN+rVV10 single point with electric field gradients (80 atoms, 60 k-points): 78 s on 16 vCPUs (Intel Xeon).", "r²SCAN+rVV10 single point (80 atoms, 60 k-points): 97 s on 16 vCPUs (Intel Xeon).", "Together these used 47 vCPU-minutes."]}}